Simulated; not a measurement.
{"material": "amorphous SiO₂/largely crystalline HfO₂ with an oxide layer of 75% V and 25% Ti", "family": "dipole layers between amorphous silica and largely crystalline hafnia", "design": {"dopant": "V", "codopant": "Ti", "share": 25}, "added_cations_1e14_per_cm2": {"Ti": 1.81, "V": 5.44}, "method": "Learned potentials made this structure. NEP89 quenched the two films, and PET-MAD relaxed them, and then, with every mass set to 25 u, melted the middle of the stack at 5000 K, held it at 3200 K for 4.5 ps, cooled it to 1400 K in 9 ps and then to 100 K, and relaxed it. r²SCAN at 500 eV (PAW, Γ point, dipole correction) then relaxed it for up to 12 steps, towards 0.12 eV/Å. Atoms tagged 0 stayed where the potentials put them, and those tagged 2 moved as one body. The undoped stacks' and crystalline oxides' values were calculated beforehand in the DFT code, with the same PAW files. A threshold shift is the vacuum step of a blank, which is the same stack with a layer of HfO₂, less this stack's.", "check_against_measurements": "This method missed its check: for six elements, differences between mean shifts were 0.32 V off, where 0.25 was allowed and predicting no change gives 0.44. That supports a large change's direction, and not its size. The other quantities are unchecked. Measured with Ti alone, in other stacks: about +0.25 V for 1 nm of its oxide (Maeng et al., Applied Physics Letters 96, 082905, 2010). No measured shift was compared for V.", "limits": "There is no silicon channel, gate metal or fixed charge, and the layer was put at the interface by hand. The potentials have no explicit long-range electrostatics. PET-MAD's energies favour large dipoles more than r²SCAN's do, so it probably exaggerates differences between layers. The slab's free faces can set its gap. The melt's height is fixed by an assumed volume for each oxide, which the added thickness mostly repeats.", "note": "This is one small glass. Its step scatters from glass to glass by 0.6 to 1.2 V, depending on the layer, so only the mean of many is a prediction. A state's shares are as the DFT code divides it among the atoms, and another division would give other shares.", "zero_of_the_shifts": "The blank only adds HfO₂ to HfO₂, which should shift nothing, yet its vacuum step lies 0.26 ± 0.05 V from that of the stack with no layer, for an unknown cause. So the zero of these shifts is unsure by about that much, and those from the blank were mostly more negative than the measured ones. This layer's mean shift is negative from the blank and positive from the stack with no layer, so the calculation doesn't show which way it moves a threshold.", "threshold_shift_of_all_cells_V": {"mean": -0.222, "standard_error": 0.061, "cells": 125, "mean_from_the_stack_with_no_layer": 0.061}, "r2SCAN": {"vacuum_step_hafnia_less_silica_eV": -2.67, "slab_gap_eV": 1.357, "highest_filled_state_shares": {"O": 0.94, "Si": 0.0, "Hf": 0.04, "Ti": 0.0, "V": 0.02}, "lowest_empty_state_shares": {"O": 0.22, "Si": 0.0, "Hf": 0.03, "Ti": 0.0, "V": 0.75}, "threshold_shift_V": 0.975, "largest_force_left_eV_per_angstrom": 0.322, "dopants": {"Ti": {"effective_coordination_number": 3.6, "oxygen_bond_angstrom": 1.84, "share_of_its_oxygens_on_Si": 0.12, "share_of_its_oxygens_on_Hf": 0.38}, "V": {"effective_coordination_number": 4.23, "oxygen_bond_angstrom": 1.754, "share_of_its_oxygens_on_Si": 0.04, "share_of_its_oxygens_on_Hf": 0.69}}, "Si_O_Si_bridges": 47, "oxygens_on_one_Si": 2, "O_O_bonds": 0}, "structure_from_the_learned_potentials": {"cell_angstrom": [10.5, 10.5, 30.0], "elements": "O O O O O Si Si O O O O O O O Si O O Si O O O Si Si Si Si O O Si O O O Si O Si O O O O O O O Si O O O Si O Si O O Si Si O O Si O Si O O Si Si O O O Si O Si O O Si O Si O O O O Hf Hf O Hf Hf O O O O O O O O Hf O O Hf Hf O Hf O Hf Hf O O O Hf O Hf Hf O Hf O Hf O O O O Hf O Hf Hf O Hf O Hf O Hf O O O O O O O O O O O O O O O Hf Hf Hf O O Ti O O O O V V O O V O O O O O V O O V O O V O O Ti O O", "tags": "000100001100000111100001011101001111100100100110101111101101001110011110211212212211111222212122211111211222112122121222111211122212112221212112111111111111111111111111111", "positions_angstrom": [[8.595, 2.858, 5.314], [7.49, 2.323, 7.624], [4.572, 2.184, 7.909], [4.931, 6.335, 11.775], [8.938, 7.068, 8.566], [7.246, 3.088, 6.215], [4.482, 1.883, 6.319], [7.182, 4.684, 6.498], [7.92, 3.206, 11.896], [4.956, 0.096, 9.429], [0.291, 10.341, 7.979], [3.583, 8.041, 5.862], [9.866, 8.601, 6.272], [5.073, 6.066, 6.426], [10.054, 2.414, 5.916], [10.241, 4.698, 11.692], [2.208, 6.001, 12.019], [4.959, 1.713, 9.393], [3.813, 2.275, 10.373], [5.875, 2.416, 5.635], [7.478, 7.368, 6.464], [3.532, 6.531, 6.466], [8.811, 2.454, 8.546], [5.527, 7.756, 11.195], [6.568, 6.095, 7.001], [8.958, 3.703, 9.526], [2.636, 10.016, 10.613], [3.896, 2.411, 11.992], [2.935, 6.519, 7.987], [3.493, 4.98, 9.981], [10.207, 0.818, 5.578], [3.209, 9.513, 6.45], [3.721, 3.966, 12.394], [10.096, 8.898, 11.788], [0.72, 9.935, 12.322], [3.13, 9.4, 13.253], [9.008, 1.142, 9.462], [2.65, 5.409, 5.652], [6.499, 6.269, 8.622], [6.378, 2.2, 10.034], [4.184, 0.282, 6.074], [2.167, 3.931, 6.194], [1.021, 5.791, 9.713], [8.343, 9.506, 8.091], [10.048, 2.59, 7.526], [7.712, 6.693, 9.602], [5.429, 2.078, 12.469], [9.527, 10.202, 8.988], [8.045, 5.654, 10.774], [0.786, 3.398, 5.49], [3.626, 5.353, 11.563], [2.305, 10.314, 12.19], [9.84, 9.293, 10.244], [4.376, 8.178, 10.141], [0.738, 5.955, 11.328], [2.064, 4.099, 7.828], [3.744, 9.529, 9.542], [2.166, 10.03, 17.391], [1.741, 9.798, 5.854], [8.819, 4.261, 11.034], [8.673, 8.107, 7.296], [3.147, 9.31, 8.052], [0.04, 7.345, 11.748], [5.901, 8.822, 12.36], [7.245, 9.687, 12.716], [3.262, 2.797, 5.789], [2.335, 5.307, 8.899], [6.976, 7.855, 10.436], [7.422, 0.57, 11.9], [6.811, 2.037, 11.609], [8.698, 8.969, 12.617], [0.245, 10.005, 6.388], [3.918, 2.735, 24.619], [4.892, 2.623, 20.868], [7.12, 0.894, 19.228], [1.476, 2.734, 24.68], [8.734, 0.952, 20.592], [2.625, 4.484, 24.254], [9.126, 7.983, 22.665], [0.84, 10.003, 18.839], [0.037, 6.233, 23.155], [9.166, 9.738, 24.616], [4.971, 6.466, 20.943], [10.46, 6.148, 17.189], [2.809, 7.747, 15.602], [2.358, 9.722, 20.496], [2.442, 6.243, 17.432], [9.166, 2.738, 24.618], [6.724, 2.736, 24.673], [2.624, 0.983, 24.253], [6.405, 0.986, 22.854], [10.277, 6.181, 20.903], [7.871, 4.485, 24.247], [3.714, 4.503, 20.543], [1.476, 9.732, 24.678], [0.039, 2.735, 23.149], [9.128, 0.992, 22.662], [9.307, 7.856, 17.027], [3.518, 0.974, 20.593], [7.782, 2.798, 20.684], [5.158, 4.654, 19.258], [6.133, 8.494, 18.896], [2.625, 7.982, 24.255], [0.122, 7.936, 15.453], [0.996, 5.918, 18.953], [5.287, 6.236, 23.145], [6.401, 4.486, 22.856], [7.872, 7.984, 24.247], [7.639, 9.577, 20.696], [6.368, 2.953, 18.914], [3.878, 0.986, 22.668], [7.568, 4.702, 18.926], [6.725, 6.236, 24.671], [3.918, 9.738, 24.625], [9.147, 7.918, 20.488], [3.876, 7.99, 22.668], [3.411, 7.99, 20.644], [7.874, 0.986, 24.245], [1.153, 0.984, 22.864], [0.04, 9.733, 23.149], [0.65, 2.646, 14.017], [8.813, 4.54, 20.534], [2.343, 2.801, 21.078], [5.287, 2.735, 23.146], [4.953, 9.704, 21.074], [7.71, 6.309, 20.924], [10.342, 2.643, 21.061], [1.151, 4.486, 22.868], [1.478, 6.233, 24.686], [3.921, 6.236, 24.622], [10.159, 9.804, 20.9], [6.726, 9.736, 24.673], [4.002, 0.506, 15.541], [1.403, 0.107, 14.838], [9.122, 4.491, 22.663], [3.874, 4.489, 22.665], [9.166, 6.235, 24.627], [5.24, 6.403, 17.356], [1.153, 7.98, 22.866], [3.417, 1.293, 17.23], [5.287, 9.736, 23.15], [6.42, 6.315, 19.322], [1.223, 5.576, 14.728], [6.403, 7.986, 22.856], [2.917, 9.639, 15.068], [2.012, 1.422, 19.107], [1.932, 2.385, 16.439], [9.94, 1.256, 18.95], [9.63, 9.695, 17.674], [0.798, 1.712, 15.276], [6.55, 9.259, 15.796], [0.421, 7.96, 19.115], [4.843, 2.538, 17.722], [3.9, 7.341, 17.149], [2.231, 4.137, 19.111], [2.769, 1.364, 12.508], [7.735, 2.564, 17.472], [9.668, 1.445, 15.963], [4.944, 8.688, 16.13], [6.114, 9.931, 19.664], [2.446, 6.266, 20.469], [4.596, 0.352, 18.992], [1.253, 6.683, 15.836], [3.713, 8.082, 18.661], [10.368, 4.183, 19.189], [1.117, 2.86, 19.775], [8.303, 7.321, 18.726], [6.918, 10.011, 14.278], [8.646, 1.079, 17.352], [7.605, 7.926, 15.944], [7.104, 10.412, 16.863]]}, "structure_after_r2SCAN": {"cell_angstrom": [10.5, 10.5, 30.0], "elements": "O O O O O Si Si O O O O O O O Si O O Si O O O Si Si Si Si O O Si O O O Si O Si O O O O O O O Si O O O Si O Si O O Si Si O O Si O Si O O Si Si O O O Si O Si O O Si O Si O O O O Hf Hf O Hf Hf O O O O O O O O Hf O O Hf Hf O Hf O Hf Hf O O O Hf O Hf Hf O Hf O Hf O O O O Hf O Hf Hf O Hf O Hf O Hf O O O O O O O O O O O O O O O Hf Hf Hf O O Ti O O O O V V O O V O O O O O V O O V O O V O O Ti O O", "tags": "000100001100000111100001011101001111100100100110101111101101001110011110211212212211111222212122211111211222112122121222111211122212112221212112111111111111111111111111111", "positions_angstrom": [[8.595, 2.858, 5.314], [7.49, 2.323, 7.624], [4.572, 2.184, 7.909], [4.925, 6.365, 11.806], [8.938, 7.068, 8.566], [7.246, 3.088, 6.215], [4.482, 1.883, 6.319], [7.182, 4.684, 6.498], [7.915, 3.21, 11.896], [4.931, 0.107, 9.456], [0.291, 10.341, 7.979], [3.583, 8.041, 5.862], [9.866, 8.601, 6.272], [5.073, 6.066, 6.426], [10.054, 2.414, 5.916], [10.237, 4.702, 11.698], [2.199, 6.002, 12.028], [4.949, 1.72, 9.393], [3.806, 2.301, 10.367], [5.875, 2.416, 5.635], [7.478, 7.368, 6.464], [3.532, 6.531, 6.466], [8.811, 2.454, 8.546], [5.541, 7.776, 11.216], [6.568, 6.095, 7.001], [8.955, 3.703, 9.527], [2.661, 9.96, 10.701], [3.894, 2.435, 11.982], [2.935, 6.519, 7.987], [3.491, 4.999, 9.992], [10.207, 0.818, 5.578], [3.209, 9.513, 6.45], [3.741, 3.987, 12.398], [10.115, 8.904, 11.79], [0.72, 9.931, 12.404], [3.075, 9.511, 13.454], [9.004, 1.141, 9.463], [2.65, 5.409, 5.652], [6.499, 6.269, 8.622], [6.371, 2.201, 10.035], [4.184, 0.282, 6.074], [2.167, 3.931, 6.194], [1.017, 5.789, 9.714], [8.343, 9.506, 8.091], [10.048, 2.59, 7.526], [7.708, 6.698, 9.6], [5.421, 2.079, 12.461], [9.527, 10.202, 8.988], [8.042, 5.657, 10.77], [0.786, 3.398, 5.49], [3.628, 5.375, 11.572], [2.302, 10.335, 12.258], [9.882, 9.319, 10.255], [4.404, 8.183, 10.143], [0.738, 5.956, 11.323], [2.064, 4.099, 7.828], [3.734, 9.522, 9.556], [2.644, 10.377, 17.647], [1.741, 9.798, 5.854], [8.814, 4.266, 11.029], [8.673, 8.107, 7.296], [3.147, 9.31, 8.052], [0.05, 7.35, 11.75], [5.917, 8.85, 12.389], [7.271, 9.698, 12.73], [3.262, 2.797, 5.789], [2.335, 5.307, 8.899], [6.985, 7.858, 10.453], [7.425, 0.581, 11.915], [6.806, 2.04, 11.604], [8.71, 8.964, 12.61], [0.245, 10.005, 6.388], [4.396, 3.139, 24.894], [5.37, 3.02, 21.117], [7.728, 1.242, 19.395], [1.954, 3.139, 24.955], [9.272, 1.384, 20.856], [3.104, 4.888, 24.529], [9.604, 8.388, 22.94], [1.397, 10.447, 19.15], [0.515, 6.637, 23.43], [9.645, 10.143, 24.891], [5.478, 6.823, 21.233], [11.091, 6.555, 17.418], [3.615, 8.081, 15.893], [2.878, 10.105, 20.751], [3.079, 6.666, 17.776], [9.644, 3.142, 24.893], [7.203, 3.14, 24.948], [3.103, 1.388, 24.528], [6.884, 1.39, 23.13], [10.788, 6.595, 21.168], [8.35, 4.89, 24.522], [4.206, 4.903, 20.8], [1.954, 10.136, 24.953], [0.517, 3.14, 23.424], [9.606, 1.396, 22.937], [10.018, 8.334, 17.345], [4.055, 1.36, 20.841], [8.262, 3.177, 20.94], [5.634, 5.034, 19.492], [6.794, 8.914, 19.196], [3.103, 8.387, 24.53], [1.064, 8.551, 15.933], [1.528, 6.305, 19.221], [5.765, 6.64, 23.42], [6.879, 4.89, 23.131], [8.35, 8.389, 24.522], [8.14, 10.036, 21.06], [6.838, 3.322, 19.129], [4.356, 1.39, 22.943], [8.064, 5.099, 19.217], [7.203, 6.641, 24.946], [4.396, 10.142, 24.9], [9.66, 8.318, 20.751], [4.355, 8.394, 22.944], [3.95, 8.381, 20.914], [8.353, 1.39, 24.52], [1.632, 1.389, 23.139], [0.519, 10.138, 23.424], [1.271, 3.248, 14.24], [9.312, 4.927, 20.803], [2.78, 3.145, 21.344], [5.766, 3.14, 23.422], [5.467, 10.105, 21.353], [8.222, 6.74, 21.18], [10.794, 3.093, 21.35], [1.63, 4.891, 23.143], [1.956, 6.638, 24.961], [4.399, 6.64, 24.897], [10.664, 10.209, 21.174], [7.204, 10.141, 24.948], [4.251, 0.56, 15.638], [1.573, 0.631, 14.966], [9.601, 4.896, 22.938], [4.352, 4.894, 22.94], [9.645, 6.639, 24.902], [5.898, 6.758, 17.585], [1.632, 8.384, 23.142], [3.978, 1.527, 17.377], [5.765, 10.141, 23.425], [6.943, 6.7, 19.576], [1.953, 6.022, 15.059], [6.881, 8.391, 23.132], [2.935, 9.914, 15.243], [2.623, 1.817, 19.334], [2.619, 2.735, 16.618], [10.617, 1.776, 19.29], [10.14, 10.207, 18.029], [1.35, 2.278, 15.479], [7.203, 9.663, 15.992], [0.944, 8.381, 19.339], [5.422, 2.798, 17.872], [4.619, 7.786, 17.423], [2.725, 4.506, 19.389], [2.755, 1.398, 12.502], [8.293, 3.045, 17.78], [10.287, 2.183, 16.316], [5.758, 9.156, 16.729], [6.695, 10.335, 19.961], [2.965, 6.676, 20.724], [5.166, 0.723, 19.265], [2.018, 7.072, 16.218], [4.393, 8.444, 18.983], [10.867, 4.584, 19.459], [1.583, 3.21, 20.029], [8.908, 7.7, 18.964], [7.054, 10.029, 14.322], [9.224, 1.589, 17.579], [8.393, 8.445, 16.173], [7.813, 11.034, 16.749]]}, "run_times": ["melt and quench of 2 cells with the learned potential PET-MAD, 64 runs (171 atoms): 2,806 to 5,474 s each on 4 vCPUs (AMD EPYC, Intel Xeon).", "r²SCAN relaxation, 127 runs (171 atoms): 115 to 875 s each on 16 vCPUs (AMD EPYC, Intel Xeon).", "HSE06 single point, 4 runs (171 atoms): 516 to 1,240 s each on 16 vCPUs (AMD EPYC, Intel Xeon)."]}